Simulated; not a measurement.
{"formula": "VN", "space_group": "Fm-3m", "property": "phonon-limited electrical resistivity", "method": {"name": "An attempt at harmonic phonons and their coupling to the electrons by linear response in r²SCAN, without spin–orbit coupling", "program": "dft", "known_error": "In our tests, several metals that have been made had an imaginary phonon in PBEsol, and of the 48 that didn't, three had one in r²SCAN."}, "notes": ["The run wasn't on the structure given, but on the one to which it relaxes again in r²SCAN without moments.", "The remaining notes are on the crystal's structure and ground state.", "A real form can lie above another if it is made at high pressure or temperature. DFT can also misrank two forms, as r²SCAN puts rutile above anatase, and hcp Co above bcc.", "r²SCAN can give a metal moments that are too large, or that the real one lacks, and can choose the wrong order."], "caution": "The crystal's structure or ground state is in some doubt; see the notes after the results.", "structure": {"cell": {"a": 4.148}, "sites": [["V", "4a", 0, 0, 0], ["N", "4b", 0.5, 0.5, 0.5]], "relaxed_in": "r²SCAN", "starting_structure": "a measured one from the Crystallography Open Database"}, "values": {"resistivity_300K_microohm_cm": null}, "ground_state": {"method": "r²SCAN", "program": "dft", "energy_above_hull_meV_per_atom": 132, "magnetic_order": "antiferromagnetic"}, "notes_on_the_results": {"notes": ["No value is given. The ground state has moments, which a run in PBEsol didn't keep, and this calculation is of the crystal without them.", "In r²SCAN it has an imaginary harmonic phonon, of 9.7i meV at q = (0.6, 0.2, 0.2) in the reciprocal axes of the cell that is given. The crystal may distort, or be held by its atoms' own motion, or the functional may be wrong. In that phonon, V has 77% of the atoms' mean square displacement and N 23%. Of the mean square motion between V and its nearest neighbours (N), 17% is along the bonds and the rest across them. The run stops at the first plainly imaginary phonon, so any that it hadn't reached may be more so.", "The remaining notes are on the crystal's structure and ground state.", "The crystal lies 132 meV per atom above another structure of this formula, one from the Materials Project in space group P-6m2.", "In its magnetic order, a distortion strains the crystal by up to 2.0%, which is averaged out in the structure that is given."]}, "run_times": {"this_property": ["r²SCAN single point (2 atoms, 8×8×8 k-mesh): 1 s on 4 vCPUs (AMD EPYC).", "r²SCAN relaxation, 2 runs (2 atoms): 5 s (17×17×17 k-mesh, 5 steps) and 5 s (23×23×23 k-mesh, 3 steps) on 4 vCPUs (AMD EPYC).", "r²SCAN DFPT electron–phonon coupling with its ground state, Boltzmann resistivity and Eliashberg equations, stopped early after an imaginary phonon (2 atoms, 15×15×15 k-mesh, 5×5×5 q-mesh): 5.4 min on 16 vCPUs (Intel Xeon).", "Together these used 87 vCPU-minutes."]}}